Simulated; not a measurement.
{"formula": "CrMnAl4", "space_group": "P4/mmm", "property": "magnetic ground state among collinear orders", "method": {"name": "r²SCAN", "program": "dft", "known_error": "On metals of V to Ni other than oxides and halides in our tests, it told rightly whether a magnet has a net moment or is an antiferromagnet in 82 of 96, made strong magnets' net moments 14% too large on average, and gave moments to 13 of 22 that have no magnetic order. Its competing phases and elements may have used any of our builds. Put on one zero, their energies agreed within 0.13 meV per atom in nine of ten, but about one magnetic run in fifty ended in another state."}, "notes": ["The moments are spins alone, and a site's is that within a sphere whose radius is about 0.4 of its atom's shortest bond.", "A label such as Al1 counts that element's sites, in the structure's order.", "The polarisation is averaged over about 0.1 eV.", "Moments that are too large can reverse the polarisation's sign, as they do in iron.", "r²SCAN puts the magnetic metals Cr, Fe and Co too low in energy beside many of their compounds, so one that has been made can seem unstable, most of all where that element is among its competing phases.", "In our tests r²SCAN made most magnetic metals' net moments too large, a few by over half. A weak moment can be several times too large, and even a large one may not be real."], "caution": "Some of these results are doubtful; see the notes after them.", "structure": {"cell": {"a": 3.066, "c": 8.983}, "sites": [["Cr", "1a", 0, 0, 0], ["Mn", "1d", 0.5, 0.5, 0.5], ["Al", "2g", 0, 0, 0.3403], ["Al", "2h", 0.5, 0.5, 0.1586]], "relaxed_in": "r²SCAN", "starting_structure": "a calculated one from the Open Quantum Materials Database"}, "values": {"magnetic_order": "ferrimagnetic", "kind_of_order_is_decided_in_this_method": true, "net_moment_μB_per_formula_unit": 0.42, "magnetisation_T": 0.058, "site_moments_μB": {"Cr": -2.22, "Mn": 3.0, "Al1": -0.06}, "spin_polarisation_at_fermi_level_percent": 5, "list_of_orders": [{"order": "the ground state's order (spins opposed in none of the Cr–Cr pairs at 3.06 Å, none of the Mn–Mn pairs at 3.06 Å and all of the Cr–Mn pairs at 4.97 Å)", "energy_meV_per_magnetic_atom": -91}, {"order": "spins opposed in none of the Cr–Cr pairs at 3.06 Å, none of the Mn–Mn pairs at 3.06 Å and half of the Cr–Mn pairs at 4.97 Å", "energy_meV_per_magnetic_atom": -50}, {"order": "parallel spins", "energy_meV_per_magnetic_atom": 0}, {"order": "spins opposed in all of the Cr–Cr pairs at 3.06 Å, none of the Mn–Mn pairs at 3.06 Å and half of the Cr–Mn pairs at 4.97 Å", "energy_meV_per_magnetic_atom": 67}]}, "ground_state": {"method": "r²SCAN", "program": "dft", "energy_above_hull_meV_per_atom": 65}, "notes_on_the_results": {"notes": ["By their coarse meshes of k-points, the list's energies can be several meV off.", "Spins are parallel out to 4.34 Å, and opposed in all of the Cr–Mn pairs at 4.99 Å and in none of the Cr–Cr pairs at 6.13 Å.", "This is the lowest state found from 13 collinear starts. The list's distances and energies, per Cr or Mn atom, are from rougher runs with fewer k-points, on the structure relaxed from parallel spins. With the two compared states relaxed and with the full k-points, this state lies 96 meV per Cr or Mn atom below parallel spins. The list leaves out further states, from +62 up."]}}